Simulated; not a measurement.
{"formula": "CaAlGe2", "space_group": "P-3m1", "property": "electric field gradients and quadrupole couplings", "method": {"name": "r²SCAN", "program": "dft", "known_error": "In our tests on 74 crystals, 83 quadrupole couplings of various elements lay typically 10% from the measured ones, and within 25% four times in five, though small ones can be far off."}, "notes": ["The gradients are for atoms at rest. Vzz is the tensor's principal value of largest size. A coupling is the size of eQVzz/h, for the isotope's tabulated quadrupole moment Q (Stone, IAEA, INDC(NDS)-0833, 2021). A site's number counts its element's sites in the structure's order."], "caution": "Some of these results are doubtful; see the notes after them.", "structure": {"cell": {"a": 4.122, "c": 11.983}, "sites": [["Ca", "2c", 0, 0, 0.2012], ["Al", "2d", "1/3", "2/3", 0.424], ["Ge", "2d", "1/3", "2/3", 0.0423], ["Ge", "2d", "1/3", "2/3", 0.643]], "relaxed_in": "r²SCAN", "starting_structure": "a calculated one, made by putting other elements into a structure from the Materials Project or the Crystallography Open Database and relaxing it with the learned potential PET-OMat"}, "values": {"sites": {"Ca": {"Vzz_1e21_V_per_m2": 0.61, "asymmetry": 0.0, "isotope": "43Ca", "quadrupole_coupling_size_MHz": 0.598, "highest_NQR_line_MHz": 0.128}, "Al": {"Vzz_1e21_V_per_m2": 0.55, "asymmetry": 0.0, "Vzz_axis": "along c (towards a neighbouring Ge)", "isotope": "27Al", "quadrupole_coupling_size_MHz": 1.95, "highest_NQR_line_MHz": 0.584}, "Ge1": {"Vzz_1e21_V_per_m2": -6.11, "asymmetry": 0.0, "isotope": "73Ge", "quadrupole_coupling_size_MHz": 29.0, "highest_NQR_line_MHz": 4.83}, "Ge2": {"Vzz_1e21_V_per_m2": 1.86, "asymmetry": 0.0, "isotope": "73Ge", "quadrupole_coupling_size_MHz": 8.82, "highest_NQR_line_MHz": 1.47}}}, "ground_state": {"method": "r²SCAN", "program": "dft", "energy_above_hull_meV_per_atom": 14, "magnetic_order": "none"}, "notes_on_the_results": {"notes": ["By Löwdin's projections, Al's p orbital along the axis of Vzz holds 0.63 electrons, and the two across it 0.62 each on average. These counts move charge from anions to cations, so they compare only between sites with like neighbours, and to about 0.03 electron. In our tests an imbalance of under 0.2 electron followed the gradient poorly.", "At Ca, Ge1 and Ge2, a coarser mesh of k-points may change the gradient by up to a quarter, or by 0.04 × 10²¹ V/m² where it is small."]}, "run_times": {"this_property": ["r²SCAN single point with electric field gradients, 2 runs (8 atoms): 8 s (1,458 k-points) and 12 s (2,800 k-points) on 16 vCPUs (AMD EPYC).", "r²SCAN single point (8 atoms, 576 k-points): 17 s on 4 vCPUs (AMD EPYC).", "Together these used 6.5 vCPU-minutes."]}}